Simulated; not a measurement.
{"formula": "NiGa2MoO6", "space_group": "C2/c", "property": "band gap and magnetic moments under pressure", "method": {"name": "r²SCAN+U (U = 2.4 eV on Ni and 2.7 eV on Mo), from cells of slightly less and more volume with the shape and atoms relaxed, at 0 K", "program": "dft", "known_error": "In our tests of r²SCAN on nine mostly stiff crystals without moments, the gap's dE/d ln V was on average 1.0 eV from the measured one and its dE/dP 7 meV per GPa, though a soft crystal's error per GPa can be many times that, and those tests say nothing of a magnet's slopes."}, "notes": ["The remaining notes are on the crystal's structure and ground state.", "The gap in r²SCAN+U may be too narrow, but a U on Mo or W can also open a gap in a crystal that is really a metal.", "r²SCAN+U can choose the wrong magnetic order, or give one to a crystal that really has none."], "caution": "Some of these results are doubtful; see the notes after them.", "structure": {"cell": {"a": 9.694, "b": 8.983, "c": 5.239, "beta": 100.25}, "sites": [["Ni", "4e", 0, 0.0857, 0.25], ["Ga", "8f", 0.1931, 0.4062, 0.3062], ["Mo", "4e", 0, 0.7346, 0.25], ["O", "8f", 0.1101, 0.2534, 0.1059], ["O", "8f", 0.1136, 0.0927, 0.6258], ["O", "8f", 0.1353, 0.4196, 0.6254]], "relaxed_in": "r²SCAN+U (U = 2.4 eV on Ni and 2.7 eV on Mo)", "starting_structure": "a calculated one from the Alexandria database"}, "values": {"gap_slope_with_pressure_meV_per_GPa": 0.5, "gap_slope_with_log_volume_eV": -0.09, "least_direct_gap_slope_with_log_volume_eV": -0.15, "log_moment_slope_with_log_volume": 0.17, "hydrostatic_bulk_modulus_GPa": 179}, "ground_state": {"method": "r²SCAN+U", "program": "dft", "energy_above_hull_meV_per_atom": 62, "band_gap_eV": 1.78, "magnetic_order": "antiferromagnetic", "kind_of_order_is_decided_in_this_method": false}, "notes_on_the_results": {"notes": ["With 2% less and more volume (steps of 0.02 in ln V), and the shape and atoms relaxed, in the same magnetic order, the pressure changes by +3.73 and −3.43 GPa, which is a bulk modulus of 179 GPa. Each 1% of volume changes a by 0.34%, b by 0.38% and c by 0.29%, and the angles too.", "The r²SCAN+U gap changes by 0 meV when squeezed and by −3 meV when stretched, so dE/d ln V is −0.09 eV and dE/dP is 0.5 meV per GPa. The two sides differ, so that slope is rough.", "The least direct gap changes by +2 meV when squeezed and by −4 meV when stretched, so its dE/d ln V is −0.15 eV and its dE/dP is 0.8 meV per GPa.", "The integral of the spin density's size, which is 0.40 μB per atom, changes by −0.34% when squeezed and by +0.34% when stretched, so d ln m/d ln V is 0.17.", "A slope of under 1 eV in the volume is within the method's error, so even its sign is unsure.", "The remaining notes are on the crystal's structure and ground state.", "The magnetic order is undecided, since the lowest states are too close to rank with confidence.", "In rougher runs, whose k-points may differ, another magnetic order lies only 0.7 meV per Ni or Mo atom above the one that is given, and has a gap in r²SCAN+U that is about 0.3 eV narrower.", "In its magnetic order, a distortion strains the crystal by up to 0.3% and shifts atoms by up to 0.01 Å, which is averaged out in the structure that is given."]}, "run_times": {"this_property": ["r²SCAN+U relaxation in a fixed cell, 9 runs (40 atoms, 100 k-points, spin-polarised): from 83 s (3 steps) to 5.1 min (5 steps) on 16 vCPUs, summing to 27 min.", "r²SCAN+U single point with band energies, 3 runs (40 atoms, 100 k-points, bands at 55 k-points, spin-polarised): 76 s to 2.8 min each on 16 vCPUs, summing to 5.7 min.", "Together these used 8.6 vCPU-hours."]}}